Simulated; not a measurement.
{"formula": "MgZrZn3", "space_group": "Cmcm", "property": "surface energy and work function", "of": {"face": "(0 0 1)", "termination": "MgZrZn3, with MgZrZn3 at 2.16 Å beneath it as cut"}, "method": {"name": "r²SCAN on a slab", "program": "dft", "known_error": "In our r²SCAN tests, work functions were 0.2 eV too low on average and up to 0.7 (37 faces of 16 crystals), and five elements' mean surface energies within 21% of measurement; compounds' are untested."}, "notes": ["The surface stress is rough: in our test on one face of a metal, it went from 0.8 to 1.9 N/m with the mesh and the thickness.", "The cut breaks 20.0 Zr–Zn (2.94 to 2.96 Å), 10.0 Mg–Zn (2.88 Å), 7.5 Zn–Zn (2.48 to 2.50 Å) and 5.0 Mg–Mg (3.22 Å) bonds per nm², for the two new faces together.", "The slab is bare and stoichiometric. A learned potential (PET-OMat) chose its cut and starting positions, from which r²SCAN relaxed it. A reconstruction may have been missed, and no other thickness was tried."], "values": {"surface_energy_J_per_m2": 1.48, "work_function_eV": 4.41, "tensile_surface_stress_averaged_over_directions_N_per_m": 1.9, "outer_atoms_move_out_from_slab_middle_A": {"Mg": 0.04, "Zr": -0.14, "Zn": {"least": 0.07, "greatest": 0.19}}}, "structure": {"cell": {"a": 3.186, "b": 25.165, "c": 4.319}, "sites": [["Mg", "4c", 0, 0.2145, 0.25], ["Zr", "4c", 0, 0.9279, 0.25], ["Zn", "4c", 0, 0.3275, 0.25], ["Zn", "4c", 0, 0.5244, 0.25], ["Zn", "4c", 0, 0.6221, 0.25]], "relaxed_in": "r²SCAN", "starting_structure": "a calculated one from the Alexandria database", "slab": {"atoms": 30, "thickness_A": 13.0, "surface_cell": {"a": 3.19, "b": 12.68, "gamma": 97.2}}}, "ground_state": {"method": "r²SCAN", "program": "dft", "energy_above_hull_meV_per_atom": 44, "magnetic_order": "none"}, "run_times": {"this_property": ["The learned potential PET-OMat, first guess at the structure, which DFT may not use (10 atoms): 8 s on 4 vCPUs (AMD EPYC).", "The learned potential PET-OMat, screening and relaxations of candidate slabs, 3 runs (at most 112 atoms): from 38 s (1 face) to 5.3 min (14 faces) on 16 vCPUs (AMD EPYC), summing to 7.2 min.", "r²SCAN relaxation in a fixed cell, 4 runs (cell with vacuum): from 13 s (10 atoms, 108 k-points, 4 steps) to 86 s (30 atoms, 36 k-points, 5 steps) on 16 vCPUs (Intel Xeon), summing to 3.6 min.", "r²SCAN single point (10 atoms, 221 k-points, cell with vacuum): 37 s on 4 vCPUs (Intel Xeon).", "r²SCAN single point, 6 runs: from 22 s (10 atoms, 1,360 k-points) to 2.3 min (30 atoms, 85 k-points, cell with vacuum) on 16 vCPUs (Intel Xeon), summing to 6.0 min.", "Together these used 4.5 vCPU-hours.", "These runs were for 4 cuts of its faces together."]}}